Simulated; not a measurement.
{"formula": "CdTeO3", "space_group": "Pnma", "property": "relaxed structure and ground state", "method": {"name": "r²SCAN+D3", "program": "dft", "in_general": "The crystal is relaxed with density functional theory in a plane-wave PAW code, using r²SCAN+D3, with spin. That is r²SCAN, a meta-GGA functional, with the D3(BJ) correction for dispersion forces. DFT starts from a learned potential's guess (PET-MAD or PET-OMat) where that lies near the starting structure, and from the starting structure too where the guess goes far. A few collinear magnetic orders are tried wherever a moment survives, and the relaxation keeps the starting symmetry unless such an order lowers it. All this is at 0 K, for perfectly ordered crystals, without zero-point energy, spin–orbit coupling or a Hubbard U. D3 adds an attraction between pairs of atoms, whose strength goes by their elements and their numbers of neighbours. It is used with Becke–Johnson damping and without its three-body term. D4 has one, but its pair terms differ too, since they depend on charges and have other fitted numbers. In the binding between layers, chains or molecules, that difference outweighed the triples in about half of 38 crystals that we compared. For some elements the pairs' strength can change abruptly with the number of neighbours, which put steps of up to 75 meV per atom in the energies of their measured crystals as we scaled the cells. Such steps turned up with Cr, Mn, Fe, Co, Ni, Ge, Mo, Tc, Ru, Pd, In, Sn, W, Re, Tl and Pb, though seldom with some of them."}, "structure": {"cell": {"a": 7.414, "b": 14.496, "c": 11.018}, "sites": [["Cd", "8d", 0.0375, 0.0003, 0.2318], ["Cd", "8d", 0.2156, 0.1326, 0.9796], ["Te", "4c", 0.1971, 0.25, 0.2338], ["Te", "4c", 0.4204, 0.25, 0.7303], ["Te", "8d", 0.1913, 0.0863, 0.5002], ["O", "4c", 0.1563, 0.25, 0.8527], ["O", "4c", 0.3533, 0.25, 0.0991], ["O", "8d", 0.0172, 0.6499, 0.3332], ["O", "8d", 0.0581, 0.1522, 0.1725], ["O", "8d", 0.0844, 0.599, 0.0771], ["O", "8d", 0.1353, 0.5202, 0.5921], ["O", "8d", 0.2323, 0.5086, 0.869]], "relaxed_in": "r²SCAN+D3", "starting_structure": "a measured one from the Crystallography Open Database", "before_relaxation": {"space_group": "Pnma", "cell": {"a": 7.458, "b": 14.522, "c": 11.046}, "sites": [["Cd", "8d", 0.0352, 0.0007, 0.2329], ["Cd", "8d", 0.2169, 0.133, 0.98], ["Te", "4c", 0.1909, 0.25, 0.2336], ["Te", "4c", 0.4254, 0.25, 0.7301], ["Te", "8d", 0.194, 0.085, 0.5002], ["O", "4c", 0.16, 0.25, 0.8448], ["O", "4c", 0.3478, 0.25, 0.0982], ["O", "8d", 0.0145, 0.6492, 0.3335], ["O", "8d", 0.0596, 0.1525, 0.1743], ["O", "8d", 0.0875, 0.5951, 0.074], ["O", "8d", 0.1376, 0.5192, 0.5932], ["O", "8d", 0.2314, 0.508, 0.8686]]}}, "values": {"volume_Å3_per_atom": 14.8, "density_g_per_cm3": 6.46, "formation_energy_eV_per_atom": -1.269, "band_gap_eV": 3.08, "least_direct_gap_eV": 3.17, "magnetic_order": "none"}, "measured": ["Measured at 293 K: a = 7.458 Å, b = 14.522 Å and c = 11.046 Å (Poupon et al., Dalton Transactions, 2017; COD 7041643). The relaxed volume is 1.0% smaller. In the measured cell, the relaxed fractional coordinates put every atom within 0.10 Å of its measured place."], "notes_on_the_results": {"notes": ["Relaxed CdTeO₃: space group Pnma, 80 atoms in the primitive cell, 14.80 Å³ per atom, 6.46 g/cm³", "Neighbours: Cd1 has 7 O (6 at 2.26 to 2.45 and 1 at 2.89 Å). Cd2 has 7 O at 2.25 to 2.57 Å. Te1 and Te3 have 3 O at 1.88 to 1.92 Å [TeO₃ trigonal pyramid]. Te2 has 4 O (2 at 1.90, 1 at 1.97 and 1 at 2.38 Å) [TeO₃ trigonal pyramid]. O1 has 2 Te at 1.97 and 2.38 Å and 2 Cd at 2.25 Å. O2, O3, O4 and O5 have 1 Te at 1.88 to 1.90 Å and 2 Cd at 2.26 to 2.57 Å. O6 has 1 Te at 1.89 Å and 3 Cd (1 at 2.33, 1 at 2.34 and 1 at 2.89 Å). O7 has 1 Te at 1.92 Å and 3 Cd (1 at 2.28, 1 at 2.29 and 1 at 2.39 Å). The shortest Cd–Cd distance is 3.40 Å.", "Formation energy: −1.269 eV per atom, from hcp Cd (space group P6_3/mmc), trigonal Te (space group P3_121) and O₂ molecules.", "Magnetism: no moments survive from a start with parallel spins.", "Band gap (r²SCAN+D3): 3.08 eV, indirect, from Γ to a point near k = (0.33, 0, 0). At their nearest, the two edges' k-points lie 0.28 Å⁻¹ apart. The least direct gap is 3.17 eV, at a point near k = (0.17, 0, 0). Here k is in the reciprocal axes of the conventional cell."]}, "run_times": {"this_calculation": ["The learned potential PET-MAD, first guess at the structure, which DFT may not use (80 atoms): 26 s on 4 vCPUs (AMD EPYC).", "r²SCAN+D3 single point, 2 runs (80 atoms): 27 s (36 k-points) and 30 s (12 k-points, spin-polarised) on 16 vCPUs (AMD EPYC).", "r²SCAN+D3 relaxation (80 atoms, 12 k-points, 7 steps): 35 s on 16 vCPUs (AMD EPYC).", "r²SCAN+D3 single point with band energies, 4 runs (80 atoms, 12 k-points): from 22 s (bands at 7 k-points) to 48 s (bands at 29 k-points) on 16 vCPUs, summing to 2.2 min.", "s-dftd3, D3 dispersion energies at several volumes (80 atoms): 1 s on 4 vCPUs (AMD EPYC).", "Together these used 62 vCPU-minutes."]}}